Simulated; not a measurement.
{"formula": "Ca4Ag3Sn", "space_group": "R-3m", "property": "optical response and colour of a metal", "method": {"name": "r²SCAN", "program": "dft", "known_error": "In our tests on 21 metals, its reflectance near 633 nm missed the measured one by 4 percentage points in the median, but by 19 to 28 in copper, TiN and AuAl₂, and in an earlier test by 38 in VN."}, "notes": ["The spectrum is that of independent particles, without local fields or spin–orbit coupling. The free electrons' damping isn't calculated, but taken as 0.1 eV. The transitions between bands are smeared by 0.1 eV, and their lifetimes, which would smooth peaks and dips, are left out.", "A reflectance is a flat surface's at normal incidence, and the colour is that of its mirror reflection in daylight. They and ε are means over polarisations. The film is free-standing and has that mean ε, and the sunlight is AM1.5G. The sphere is far smaller than the wavelength, and a value for a range is a mean over photon energy. The dip is the lowest clear local minimum from 390 to 750 nm, and its place is only rough.", "r²SCAN puts the filled d bands of Ag too high, so any transitions from them begin too low, in a true metal by some tenths of an eV.", "The lowest plasmon is taken as the first energy at which ε₁ rises through zero with an ε₂ under 2, or under 5 if that zero is sharp. The strongest peak of energy loss can lie far higher. Over 8 eV ε₁ often grazes zero, so the plasmon can be many eV wide, and another zero could have counted. Its energy hasn't been tested against measurement."], "values": {"unscreened_plasma_energy_of_free_electrons_eV": 4.2, "least_unscreened_plasma_energy_over_polarisations_eV": 4.14, "polarisation_of_plasmon_and_onset": "none, as they are those of the mean ε", "lowest_plasmon_eV": 10.64, "interband_onset_eV": null, "reflectance_percent": {"450 nm": 37, "550 nm": 55, "633 nm": 66, "650 nm": 69}, "permittivity_at_633_nm": {"ε1": -7.9, "ε2": 7.3}, "dip_in_reflectance": {"wavelength_nm": 470, "reflectance_percent": 36}, "interband_ε2": {"0.5 eV": 24, "0.75 eV": 22, "1 eV": 37, "1.25 eV": 36, "1.5 eV": 17, "2 eV": 7.0, "3 eV": 8.8, "5 eV": 4.6}, "plasmonic_quality_−ε1/ε2_at_633_nm": 1.1, "colour_CIELAB": {"L*": 79, "a*": 5, "b*": 19, "C*": 20}, "sunlight_absorbed_by_an_opaque_piece_percent": 37, "daylight_through_a_10_nm_film_percent": 51, "width_of_hyperbolic_range_eV": 0.0, "absorption_of_a_small_sphere_in_water_um2_per_um3": {"400 to 700 nm": 33, "700 to 1350 nm": 4.7}, "mean_interband_ε2_from_800_to_2500_nm": 28}, "structure": {"cell": {"a": 5.236, "c": 26.068}, "sites": [["Ca", "6c", 0, 0, 0.1232], ["Ca", "6c", 0, 0, 0.374], ["Ag", "3a", 0, 0, 0], ["Ag", "6c", 0, 0, 0.2521], ["Sn", "3b", 0, 0, 0.5]], "relaxed_in": "r²SCAN", "starting_structure": "a calculated one from the Alexandria database"}, "ground_state": {"method": "r²SCAN", "program": "dft", "energy_above_hull_meV_per_atom": 35, "magnetic_order": "none"}, "notes_on_the_results": {"notes": ["The free electrons' plasma energy is 4.20 eV (4.1 across c and 4.3 along c). The mean ε₁ first rises through zero at 0.87 eV, but with an ε₂ of 30 that is too damped to count as a plasmon. The lowest zero that is sharp, or has little loss, is the plasmon at 10.64 eV.", "Up to 8 eV, the mean ε₂ of the transitions between bands has local peaks of 46 at 1.1 eV, 8.8 at 3.0 eV and 4.8 at 5.1 eV. It is already over 1 at 0.3 eV, the lowest energy that is looked at, so no onset is given. A clear window, in which it stays under 1 just above the plasmon, is looked for only where the plasmon lies under 5 eV.", "At 633 nm, depending on the polarisation, it reflects 70% across c and 60% along c, a contrast of 10 points.", "Between 0.5 and 5 eV, a small sphere of it in water absorbs with its most prominent peak at 4.08 eV, where its cross-section for each volume is 100 μm² per μm³ and ε is −1.7 + 3.3i. The sphere's plasmon needs ε₁ near −3.5 and a small ε₂.", "From 4.94 eV to 5.13 eV, ε₁ is negative for one polarisation and positive for another, and that is the widest of several such stretches. But to count as hyperbolic it has to be larger in size than ε₂ in both, and no such range is 0.05 eV wide. Within that stretch it comes nearest at 5.09 eV, where ε is −0.36 + 4.7i across c and 0.36 + 5.0i along c."]}, "run_times": {"this_property": ["r²SCAN single point with independent-particle optics (8 atoms, 338 k-points, 169-point k-mesh for the optics, 135 bands, k·p interpolation between the k-points): 68 s on 4 vCPUs (AMD EPYC)."]}}